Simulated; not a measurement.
{"formula": "Ba2MgAg", "space_group": "Amm2", "property": "relaxed structure and formation energy", "method": {"name": "r²SCAN", "program": "dft", "known_error": "On alloys and other crystals with few anions or none in our tests, it missed measured formation enthalpies by 0.05 eV per atom and volumes by 1.5% on average. Its competing phases and elements may have used any of our builds. Put on one zero, their energies agreed within 0.13 meV per atom in nine of ten, but about one magnetic run in fifty ended in another state."}, "notes": ["A learned potential took the relaxation's first steps, and DFT finished it. No distortion of lower symmetry was looked for, except any that an order of spins or orbitals brings, so the crystal may be unstable against one.", "The hull is built from a list of measured and predicted phases of these elements, in the same method. Most of those were relaxed by a learned potential and then loosely by DFT, which in a few left the potential's cell as it was.", "In our tests the cohesive energies of 22 transition metals missed by 0.4 eV per atom on average, and a compound carries its elements' errors in proportion.", "The states at the Fermi level are averaged over about 0.1 eV.", "A label such as Ba1 counts that element's sites, in the structure's order.", "The formation energy is relative to bcc Ba, hcp Mg and fcc Ag."], "caution": "Some of these results are doubtful; see the notes after them.", "structure": {"cell": {"a": 4.958, "b": 5.061, "c": 13.001}, "sites": [["Ba", "2a", 0, 0, 0], ["Ba", "2b", 0.5, 0, 0.2866], ["Mg", "2a", 0, 0, 0.7004], ["Ag", "2b", 0.5, 0, 0.5876]], "relaxed_in": "r²SCAN", "before_relaxation": {"source": "a calculated one from the Alexandria database", "space_group": "Amm2", "cell": {"a": 5.022, "b": 4.987, "c": 12.991}, "sites": [["Ba", "2a", 0, 0, 0], ["Ba", "2b", 0.5, 0, 0.2859], ["Mg", "2a", 0, 0, 0.7016], ["Ag", "2b", 0.5, 0, 0.5868]]}}, "values": {"formation_energy_eV_per_atom": -0.123, "energy_above_hull_meV_per_atom": 47, "cohesive_energy_eV_per_atom": 2.29, "band_gap_eV": 0.0, "states_at_fermi_level_per_eV_per_atom": 0.77, "unenhanced_sommerfeld_coefficient_mJ_per_K2_per_mol_of_atoms": 1.8, "density_g_per_cm3": 4.14, "volume_Å3_per_atom": 40.78, "magnetic_order": "ferromagnetic", "kind_of_order_is_decided_in_this_method": false, "net_moment_μB_per_formula_unit": 0.13, "dimensions_of_bonding": 3, "is_polar": true, "nearest_neighbours_Å": {"Mg–Ag": 2.88, "Ba–Ag": 3.62, "Ba–Mg": 3.63}, "neighbours": {"Ba1": "3 Mg (2 at 3.63 and 1 at 3.90 Å), 4 Ag at 3.72 Å and 6 Ba (2 at 4.48 and 4 at 4.50 Å)", "Ba2": "3 Ag (2 at 3.62 and 1 at 3.91 Å), 4 Mg at 3.72 Å and 6 Ba (2 at 4.48 and 4 at 4.50 Å)", "Mg": "2 Ag at 2.88 Å (119° apart) and 7 Ba (2 at 3.63, 4 at 3.72 and 1 at 3.90 Å)", "Ag": "2 Mg at 2.88 Å (119° apart) and 7 Ba (2 at 3.62, 4 at 3.72 and 1 at 3.91 Å)"}, "lowest_mixture_of_other_formulas": [{"formula": "BaAg", "space_group": "Pnma", "share_of_atoms": 0.5, "formation_energy_eV_per_atom": -0.267, "structure_is_from": "the Materials Project"}, {"formula": "BaMg2", "space_group": "P6_3/mmc", "share_of_atoms": 0.375, "formation_energy_eV_per_atom": -0.097, "structure_is_from": "the Materials Project"}, {"formula": "Ba", "share_of_atoms": 0.125}], "energy_above_that_mixture_meV_per_atom": 47}, "notes_on_the_results": {"notes": ["Another structure of this formula, one built by analogy with a form of Ba₂MgIn, in space group Cmcm, lies 5 meV per atom below the crystal, which counts as a tie, and its volume is about 10% smaller.", "The relaxed crystal is itself among the listed phases, one from Alexandria.", "The magnetic order is undecided, since a rougher run with opposed spins, which are slight within the atomic spheres, ended near or below parallel spins and wasn't followed up. DFT often gives a metal weak moments that the real one lacks, so this one's may not be real."]}, "run_times": {"relaxation_and_ground_state": ["The learned potential PET-MAD, first guess at the structure, which DFT may not use (4 atoms): 10 s on 4 vCPUs (AMD EPYC).", "r²SCAN single point, 9 runs: from 8 s (4 atoms, 200 k-points, light settings) to 46 s (8 atoms, 100 k-points, spin-polarised, light settings) on 4 vCPUs (AMD EPYC), summing to 3.6 min.", "r²SCAN single point, 2 runs (8 atoms, spin-polarised, light settings): 32 s (120 k-points) and 65 s (150 k-points) on 16 vCPUs (AMD EPYC).", "r²SCAN relaxation (4 atoms, 256 k-points, 6 steps): 25 s on 4 vCPUs (AMD EPYC).", "r²SCAN relaxation, 2 runs (4 atoms, 1,440 k-points, 6 steps): 32 s and 1.8 min (spin-polarised) on 16 vCPUs (AMD EPYC).", "r²SCAN single point with band energies (4 atoms, 1,440 k-points, bands at 218 k-points, spin-polarised): 56 s on 16 vCPUs (AMD EPYC).", "Together these used 95 vCPU-minutes."]}}